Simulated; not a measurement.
{"material": "amorphous Y₀.₈Zr₀.₂O₀.₉₇N₀.₄₂ on GaN", "family": "amorphous insulators on GaN and silicon carbide", "design": {"channel": "GaN", "host": "Y", "guest": "Zr", "share": 0.2, "nitrogen": 0.3}, "what": "one periodic stack of amorphous Y₀.₈Zr₀.₂O₀.₉₇N₀.₄₂ and GaN(0001), with two interfaces", "formula": "Ga120Y36Zr9H18N142O48", "method": "Quenched from the melt with the learned potential PET-MAD, and partly relaxed in r²SCAN with the channel's inner planes held. The barriers use this stack's line-up, HSE06 edges for the channel, and dielectric-dependent PBE0 edges for the vibrating glass. The channel is two mirrored halves, whose backs are capped with hydrogen and face each other across a gap.", "check_against_measurements": {"summary": "Barriers for holes were compared with 18 photoemission values from three groups, mostly of simple oxides on GaN. A change of insulator within one group's values was 0.63 eV off, against 1.03 eV for predicting no change, but among the metal oxides alone it was hardly better than predicting no change. Barriers for electrons failed the same check (1.6 eV off, no better than no change), and oxynitrides, the interface's own dipole and the other properties are unchecked.", "properties": {"barrier for holes": {"bar": "missed, with an error in a change of 0.63 eV, where 0.5 was allowed and predicting no change gives 1.03", "least_change_taken_as_resolved": "0.65 eV"}}, "failed": {"barrier for electrons": "an error in a change of 1.63 eV, against a bar of 0.50 and 1.60 for predicting no change"}}, "known_limit": "Against 12 measured cases on GaN and SiC, ten of this method's conduction edges were within about 0.8 eV, as often high as low. MgO's was about 3 eV too low, and that of an oxide of Al and Ti 1.5 eV too high. So a change in the barrier for electrons between insulators was no better than predicting none.", "caveats": ["By our own rule, a cell is partly crystallised if its cations' strongest Bragg peak is over half a perfect crystal's. Glassy ones have 0.15 to 0.4 of it, and some lie between.", "The hybrid's gaps of these glasses can miss those of real films by about 2 eV either way. Silica's is 9.9 eV against a measured 8.9 (Afanas'ev and Stesmans, 2000), and MgO's barriers on GaN are 2.3 eV for holes and 0.1 for electrons, against a measured 1.2 and 2.8 (Supardan and colleagues, 2019)."], "quench_ps": 13.8, "partly_crystallised": false, "strongest_bragg_peak_of_the_cations": 0.344, "barriers_ev": {"electrons": 0.728, "holes": -0.102}, "r2scan_gap_at_one_k_point_ev": 1.957, "largest_force_left_ev_angstrom": 0.401, "structure_from_learned_potential": {"lattice_angstrom": [[9.567, 5.524, 0.0], [-9.567, 5.524, 0.0], [0.0, 0.0, 48.076]], "sites_fractional": [["Ga", 0.0012, 0.4989, 0.5833], ["Ga", 0.1714, 0.8385, 0.5768], ["Ga", 0.0031, 0.004, 0.5844], ["Ga", 0.1639, 0.3337, 0.5835], ["Ga", 0.3404, 0.6708, 0.5863], ["Ga", 0.3382, 0.18, 0.5874], ["Ga", 0.502, 0.4975, 0.5751], ["Ga", 0.6681, 0.8334, 0.587], ["Ga", 0.5125, 0.0119, 0.586], ["Ga", 0.673, 0.3403, 0.5849], ["Ga", 0.8376, 0.6673, 0.5854], ["Ga", 0.8391, 0.1684, 0.5846], ["N", 0.173, 0.6696, 0.5712], ["N", 0.3395, 0.0091, 0.5723], ["N", 0.1696, 0.1698, 0.5706], ["N", 0.3351, 0.503, 0.5706], ["N", 0.504, 0.8376, 0.5721], ["N", 0.5046, 0.3326, 0.5689], ["N", 0.6703, 0.6684, 0.571], ["N", 0.8325, 0.9956, 0.571], ["N", 0.6741, 0.1745, 0.5706], ["N", 0.8384, 0.5048, 0.5703], ["N", 0.0018, 0.835, 0.5703], ["N", 0.0019, 0.3357, 0.5692], ["Ga", 0.1673, 0.6652, 0.5293], ["Ga", 0.3368, 0.0038, 0.5299], ["Ga", 0.1672, 0.1668, 0.5302], ["Ga", 0.3312, 0.5002, 0.5289], ["Ga", 0.5012, 0.8343, 0.5308], ["Ga", 0.5006, 0.3306, 0.5286], ["Ga", 0.6695, 0.6698, 0.5293], ["Ga", 0.8329, 0.9995, 0.5304], ["Ga", 0.6684, 0.168, 0.5302], ["Ga", 0.8335, 0.5002, 0.5299], ["Ga", 0.9985, 0.8337, 0.5291], ["Ga", 0.9993, 0.3327, 0.5293], ["N", 0.0, 0.5, 0.5163], ["N", 0.1667, 0.8333, 0.5163], ["N", 0.0, 0.0, 0.5163], ["N", 0.1667, 0.3333, 0.5163], ["N", 0.3333, 0.6667, 0.5163], ["N", 0.3333, 0.1667, 0.5163], ["N", 0.5, 0.5, 0.5163], ["N", 0.6667, 0.8333, 0.5163], ["N", 0.5, 0.0, 0.5163], ["N", 0.6667, 0.3333, 0.5163], ["N", 0.8333, 0.6667, 0.5163], ["N", 0.8333, 0.1667, 0.5163], ["Ga", 0.0, 0.5, 0.4756], ["Ga", 0.1667, 0.8333, 0.4756], ["Ga", 0.0, 0.0, 0.4756], ["Ga", 0.1667, 0.3333, 0.4756], ["Ga", 0.3333, 0.6667, 0.4756], ["Ga", 0.3333, 0.1667, 0.4756], ["Ga", 0.5, 0.5, 0.4756], ["Ga", 0.6667, 0.8333, 0.4756], ["Ga", 0.5, 0.0, 0.4756], ["Ga", 0.6667, 0.3333, 0.4756], ["Ga", 0.8333, 0.6667, 0.4756], ["Ga", 0.8333, 0.1667, 0.4756], ["N", 0.1667, 0.6667, 0.4622], ["N", 0.3333, 1.0, 0.4622], ["N", 0.1667, 0.1667, 0.4622], ["N", 0.3333, 0.5, 0.4622], ["N", 0.5, 0.8333, 0.4622], ["N", 0.5, 0.3333, 0.4622], ["N", 0.6667, 0.6667, 0.4622], ["N", 0.8333, 1.0, 0.4622], ["N", 0.6667, 0.1667, 0.4622], ["N", 0.8333, 0.5, 0.4622], ["N", 0.0, 0.8333, 0.4622], ["N", 1.0, 0.3333, 0.4622], ["Ga", 0.1667, 0.6667, 0.4215], ["Ga", 0.3333, 1.0, 0.4215], ["Ga", 0.1667, 0.1667, 0.4215], ["Ga", 0.3333, 0.5, 0.4215], ["Ga", 0.5, 0.8333, 0.4215], ["Ga", 0.5, 0.3333, 0.4215], ["Ga", 0.6667, 0.6667, 0.4215], ["Ga", 0.8333, 1.0, 0.4215], ["Ga", 0.6667, 0.1667, 0.4215], ["Ga", 0.8333, 0.5, 0.4215], ["Ga", 0.0, 0.8333, 0.4215], ["Ga", 1.0, 0.3333, 0.4215], ["N", 0.0, 0.5, 0.4082], ["N", 0.1667, 0.8333, 0.4082], ["N", 0.0, 0.0, 0.4082], ["N", 0.1667, 0.3333, 0.4082], ["N", 0.3333, 0.6667, 0.4082], ["N", 0.3333, 0.1667, 0.4082], ["N", 0.5, 0.5, 0.4082], ["N", 0.6667, 0.8333, 0.4082], ["N", 0.5, 0.0, 0.4082], ["N", 0.6667, 0.3333, 0.4082], ["N", 0.8333, 0.6667, 0.4082], ["N", 0.8333, 0.1667, 0.4082], ["Ga", 0.0, 0.5, 0.3675], ["Ga", 0.1667, 0.8333, 0.3675], ["Ga", 0.0, 0.0, 0.3675], ["Ga", 0.1667, 0.3333, 0.3675], ["Ga", 0.3333, 0.6667, 0.3675], ["Ga", 0.3333, 0.1667, 0.3675], ["Ga", 0.5, 0.5, 0.3675], ["Ga", 0.6667, 0.8333, 0.3675], ["Ga", 0.5, 0.0, 0.3675], ["Ga", 0.6667, 0.3333, 0.3675], ["Ga", 0.8333, 0.6667, 0.3675], ["Ga", 0.8333, 0.1667, 0.3675], ["N", 0.1667, 0.6667, 0.3542], ["N", 0.3333, 1.0, 0.3542], ["N", 0.1667, 0.1667, 0.3542], ["N", 0.3333, 0.5, 0.3542], ["N", 0.5, 0.8333, 0.3542], ["N", 0.5, 0.3333, 0.3542], ["N", 0.6667, 0.6667, 0.3542], ["N", 0.8333, 1.0, 0.3542], ["N", 0.6667, 0.1667, 0.3542], ["N", 0.8333, 0.5, 0.3542], ["N", 0.0, 0.8333, 0.3542], ["N", 1.0, 0.3333, 0.3542], ["H", 0.3333, 1.0, 0.333], ["H", 0.1667, 0.1667, 0.333], ["H", 0.3333, 0.5, 0.333], ["H", 0.5, 0.8333, 0.333], ["H", 0.6667, 0.6667, 0.333], ["H", 0.6667, 0.1667, 0.333], ["H", 0.8333, 0.5, 0.333], ["H", 0.0, 0.8333, 0.333], ["H", 1.0, 0.3333, 0.333], ["Ga", 0.9997, 0.4911, 0.9997], ["Ga", 0.1713, 0.8388, 0.0058], ["Ga", 0.9962, 0.0123, 0.9987], ["Ga", 0.1916, 0.3431, 0.9964], ["Ga", 0.3345, 0.6825, 1.0], ["Ga", 0.3315, 0.1513, 0.9971], ["Ga", 0.479, 0.4879, 0.9978], ["Ga", 0.6615, 0.8149, 0.9948], ["Ga", 0.5334, 0.017, 0.0007], ["Ga", 0.6628, 0.3472, 0.9953], ["Ga", 0.835, 0.6674, 0.0052], ["Ga", 0.8147, 0.1554, 0.9984], ["N", 0.1603, 0.6655, 0.0132], ["N", 0.3459, 0.9958, 0.0141], ["N", 0.1712, 0.1669, 0.012], ["N", 0.3324, 0.5158, 0.0149], ["N", 0.5096, 0.8374, 0.0125], ["N", 0.4917, 0.3281, 0.0119], ["N", 0.6601, 0.6536, 0.0126], ["N", 0.822, 0.9908, 0.0123], ["N", 0.6745, 0.1906, 0.0154], ["N", 0.8369, 0.5014, 0.0126], ["N", 0.0018, 0.8411, 0.0121], ["N", 0.0026, 0.3219, 0.01], ["Ga", 0.1663, 0.6647, 0.0546], ["Ga", 0.3373, 0.0022, 0.0547], ["Ga", 0.1683, 0.1678, 0.0529], ["Ga", 0.3331, 0.5014, 0.0543], ["Ga", 0.5018, 0.8337, 0.0534], ["Ga", 0.4998, 0.3326, 0.0527], ["Ga", 0.6633, 0.6652, 0.0538], ["Ga", 0.8307, 0.9984, 0.0531], ["Ga", 0.6681, 0.1703, 0.0547], ["Ga", 0.8326, 0.4971, 0.054], ["Ga", 0.0001, 0.8356, 0.055], ["Ga", 0.0007, 0.3298, 0.0523], ["N", 0.0, 0.5, 0.0673], ["N", 0.1667, 0.8333, 0.0673], ["N", 0.0, 0.0, 0.0673], ["N", 0.1667, 0.3333, 0.0673], ["N", 0.3333, 0.6667, 0.0673], ["N", 0.3333, 0.1667, 0.0673], ["N", 0.5, 0.5, 0.0673], ["N", 0.6667, 0.8333, 0.0673], ["N", 0.5, 0.0, 0.0673], ["N", 0.6667, 0.3333, 0.0673], ["N", 0.8333, 0.6667, 0.0673], ["N", 0.8333, 0.1667, 0.0673], ["Ga", 0.0, 0.5, 0.108], ["Ga", 0.1667, 0.8333, 0.108], ["Ga", 0.0, 0.0, 0.108], ["Ga", 0.1667, 0.3333, 0.108], ["Ga", 0.3333, 0.6667, 0.108], ["Ga", 0.3333, 0.1667, 0.108], ["Ga", 0.5, 0.5, 0.108], ["Ga", 0.6667, 0.8333, 0.108], ["Ga", 0.5, 0.0, 0.108], ["Ga", 0.6667, 0.3333, 0.108], ["Ga", 0.8333, 0.6667, 0.108], ["Ga", 0.8333, 0.1667, 0.108], ["N", 0.1667, 0.6667, 0.1214], ["N", 0.3333, 1.0, 0.1214], ["N", 0.1667, 0.1667, 0.1214], ["N", 0.3333, 0.5, 0.1214], ["N", 0.5, 0.8333, 0.1214], ["N", 0.5, 0.3333, 0.1214], ["N", 0.6667, 0.6667, 0.1214], ["N", 0.8333, 1.0, 0.1214], ["N", 0.6667, 0.1667, 0.1214], ["N", 0.8333, 0.5, 0.1214], ["N", 0.0, 0.8333, 0.1214], ["N", 1.0, 0.3333, 0.1214], ["Ga", 0.1667, 0.6667, 0.1621], ["Ga", 0.3333, 1.0, 0.1621], ["Ga", 0.1667, 0.1667, 0.1621], ["Ga", 0.3333, 0.5, 0.1621], ["Ga", 0.5, 0.8333, 0.1621], ["Ga", 0.5, 0.3333, 0.1621], ["Ga", 0.6667, 0.6667, 0.1621], ["Ga", 0.8333, 1.0, 0.1621], ["Ga", 0.6667, 0.1667, 0.1621], ["Ga", 0.8333, 0.5, 0.1621], ["Ga", 0.0, 0.8333, 0.1621], ["Ga", 1.0, 0.3333, 0.1621], ["N", 0.0, 0.5, 0.1754], ["N", 0.1667, 0.8333, 0.1754], ["N", 0.0, 0.0, 0.1754], ["N", 0.1667, 0.3333, 0.1754], ["N", 0.3333, 0.6667, 0.1754], ["N", 0.3333, 0.1667, 0.1754], ["N", 0.5, 0.5, 0.1754], ["N", 0.6667, 0.8333, 0.1754], ["N", 0.5, 0.0, 0.1754], ["N", 0.6667, 0.3333, 0.1754], ["N", 0.8333, 0.6667, 0.1754], ["N", 0.8333, 0.1667, 0.1754], ["Ga", 0.0, 0.5, 0.2161], ["Ga", 0.1667, 0.8333, 0.2161], ["Ga", 0.0, 0.0, 0.2161], ["Ga", 0.1667, 0.3333, 0.2161], ["Ga", 0.3333, 0.6667, 0.2161], ["Ga", 0.3333, 0.1667, 0.2161], ["Ga", 0.5, 0.5, 0.2161], ["Ga", 0.6667, 0.8333, 0.2161], ["Ga", 0.5, 0.0, 0.2161], ["Ga", 0.6667, 0.3333, 0.2161], ["Ga", 0.8333, 0.6667, 0.2161], ["Ga", 0.8333, 0.1667, 0.2161], ["N", 0.1667, 0.6667, 0.2294], ["N", 0.3333, 1.0, 0.2294], ["N", 0.1667, 0.1667, 0.2294], ["N", 0.3333, 0.5, 0.2294], ["N", 0.5, 0.8333, 0.2294], ["N", 0.5, 0.3333, 0.2294], ["N", 0.6667, 0.6667, 0.2294], ["N", 0.8333, 1.0, 0.2294], ["N", 0.6667, 0.1667, 0.2294], ["N", 0.8333, 0.5, 0.2294], ["N", 0.0, 0.8333, 0.2294], ["N", 1.0, 0.3333, 0.2294], ["H", 0.3333, 1.0, 0.2506], ["H", 0.1667, 0.1667, 0.2506], ["H", 0.3333, 0.5, 0.2506], ["H", 0.5, 0.8333, 0.2506], ["H", 0.6667, 0.6667, 0.2506], ["H", 0.6667, 0.1667, 0.2506], ["H", 0.8333, 0.5, 0.2506], ["H", 0.0, 0.8333, 0.2506], ["H", 1.0, 0.3333, 0.2506], ["O", 0.471, 0.6864, 0.8588], ["Y", 0.4261, 0.953, 0.942], ["Zr", 0.5688, 0.4457, 0.8753], ["N", 0.5841, 0.6405, 0.6876], ["Y", 0.4198, 0.2914, 0.9386], ["O", 0.0823, 0.0415, 0.8544], ["O", 0.5102, 0.4913, 0.9124], ["Y", 0.7903, 0.3053, 0.72], ["O", 0.8441, 0.6742, 0.6234], ["O", 0.8623, 0.1595, 0.6212], ["O", 0.9719, 0.7359, 0.9447], ["O", 0.6754, 0.369, 0.6226], ["Y", 0.726, 0.0724, 0.7642], ["O", 0.9264, 0.4878, 0.9056], ["Y", 0.9735, 0.4775, 0.8615], ["N", 0.9235, 0.5584, 0.7397], ["O", 0.5004, 0.9727, 0.8537], ["Y", 0.401, 0.7013, 0.7652], ["Zr", 0.8595, 0.4769, 0.7863], ["O", 0.0086, 0.4993, 0.6215], ["O", 0.4344, 0.6106, 0.8016], ["N", 0.6505, 0.7456, 0.9559], ["Y", 0.7523, 0.6181, 0.7241], ["Y", 0.2981, 0.0656, 0.8762], ["O", 0.7574, 0.7917, 0.8202], ["N", 0.2076, 0.8568, 0.7181], ["Zr", 0.4108, 0.8635, 0.6467], ["Y", 0.625, 0.8437, 0.707], ["O", 0.1573, 0.3475, 0.6214], ["O", 0.3978, 0.7056, 0.7176], ["O", 0.2219, 0.1673, 0.9074], ["Y", 0.1034, 0.9637, 0.9353], ["Zr", 0.11, 0.8208, 0.6804], ["O", 0.9563, 0.5829, 0.8213], ["O", 0.9988, 0.4729, 0.9615], ["N", 0.207, 0.727, 0.7725], ["Y", 0.3627, 0.7795, 0.8805], ["O", 0.2412, 0.4857, 0.7427], ["O", 0.3036, 0.017, 0.8296], ["N", 0.748, 0.3028, 0.676], ["O", 0.6553, 0.7922, 0.6256], ["Y", 0.8172, 0.3263, 0.9388], ["N", 0.2528, 0.8901, 0.9071], ["O", 0.5235, 0.2426, 0.886], ["O", 0.198, 0.6468, 0.8483], ["N", 0.534, 0.9469, 0.6806], ["O", 0.1756, 0.1824, 0.7382], ["Y", 0.1772, 0.1015, 0.8089], ["Y", 0.8655, 0.8475, 0.8626], ["N", 0.3619, 0.2384, 0.6249], ["Y", 0.7436, 0.1104, 0.6564], ["N", 0.45, 0.4063, 0.8418], ["Y", 0.0372, 0.1654, 0.8882], ["Y", 0.081, 0.2938, 0.7634], ["Zr", 0.1696, 0.5094, 0.6464], ["N", 0.6646, 0.3974, 0.9555], ["O", 0.6338, 0.0389, 0.8046], ["Y", 0.497, 0.5814, 0.6444], ["Y", 0.9877, 0.041, 0.7143], ["O", 0.9748, 0.026, 0.961], ["Y", 0.2966, 0.492, 0.8382], ["Y", 0.8582, 0.5094, 0.6503], ["N", 0.2855, 0.4402, 0.6729], ["Y", 0.8561, 0.8474, 0.6498], ["N", 0.0483, 0.8763, 0.7891], ["Y", 0.1568, 0.6105, 0.7197], ["Y", 0.1736, 0.1891, 0.6465], ["O", 0.9021, 0.1853, 0.7289], ["Y", 0.5322, 0.4628, 0.7966], ["Y", 0.5938, 0.8459, 0.8293], ["O", 0.0732, 0.9942, 0.6775], ["O", 0.9134, 0.9404, 0.9049], ["Zr", 0.8271, 0.8356, 0.7803], ["N", 0.536, 0.0332, 0.6249], ["O", 0.8894, 0.6974, 0.68], ["O", 0.8563, 0.1761, 0.9113], ["O", 0.7583, 0.6267, 0.881], ["N", 0.3408, 0.4082, 0.9657], ["N", 0.3462, 0.6608, 0.6268], ["Y", 0.543, 0.1566, 0.8208], ["O", 0.7415, 0.618, 0.7724], ["O", 0.0634, 0.3357, 0.8582], ["Y", 0.7687, 0.9699, 0.9375], ["O", 0.5587, 0.9238, 0.9108], ["O", 0.5077, 0.4475, 0.7345], ["O", 0.9136, 0.0565, 0.7855], ["O", 0.7768, 0.2714, 0.8476], ["O", 0.9102, 0.837, 0.7356], ["Y", 0.1656, 0.7761, 0.8156], ["Y", 0.751, 0.6225, 0.9331], ["N", 0.6691, 0.076, 0.9656], ["N", 0.1118, 0.6248, 0.6745], ["Zr", 0.4306, 0.007, 0.7078], ["O", 0.2875, 0.9376, 0.6579], ["O", 0.0193, 0.0015, 0.6223], ["N", 0.6538, 0.8429, 0.7561], ["O", 0.416, 0.1696, 0.6948], ["O", 0.6648, 0.3672, 0.8009], ["O", 0.3845, 0.2336, 0.786], ["O", 0.3292, 0.7352, 0.962], ["Y", 0.4182, 0.6055, 0.9381], ["O", 0.2634, 0.6044, 0.9099], ["Y", 0.5112, 0.2051, 0.6494], ["Y", 0.1075, 0.6442, 0.931], ["Y", 0.3916, 0.2257, 0.7408], ["N", 0.3177, 0.0781, 0.9599], ["O", 0.7916, 0.0088, 0.8557], ["Zr", 0.0734, 0.7871, 0.7536], ["Zr", 0.3946, 0.5139, 0.7088], ["Y", 0.6808, 0.1021, 0.8796], ["N", 0.8952, 0.3157, 0.7822], ["Y", 0.9099, 0.199, 0.8223], ["N", 0.5757, 0.1251, 0.7374], ["O", 0.1489, 0.2947, 0.8066], ["O", 0.8155, 0.9805, 0.6816]]}, "structure_after_r2scan": {"lattice_angstrom": [[9.567, 5.524, 0.0], [-9.567, 5.524, 0.0], [0.0, 0.0, 48.076]], "sites_fractional": [["Ga", 0.9979, 0.4949, 0.5834], ["Ga", 0.1692, 0.8364, 0.5775], ["Ga", 0.0005, 0.0009, 0.5845], ["Ga", 0.1618, 0.3303, 0.5838], ["Ga", 0.3374, 0.6669, 0.5866], ["Ga", 0.3367, 0.1786, 0.588], ["Ga", 0.5007, 0.4952, 0.5759], ["Ga", 0.665, 0.8282, 0.5871], ["Ga", 0.5097, 0.0087, 0.5864], ["Ga", 0.67, 0.3372, 0.5854], ["Ga", 0.8364, 0.6643, 0.5854], ["Ga", 0.8364, 0.1648, 0.5853], ["N", 0.1701, 0.6668, 0.5714], ["N", 0.3374, 0.0067, 0.5723], ["N", 0.1676, 0.1671, 0.5707], ["N", 0.3334, 0.5, 0.5708], ["N", 0.5016, 0.8342, 0.5723], ["N", 0.5029, 0.3305, 0.5691], ["N", 0.6692, 0.6654, 0.5707], ["N", 0.8299, 0.9928, 0.5712], ["N", 0.672, 0.1717, 0.571], ["N", 0.8357, 0.5012, 0.5703], ["N", 0.0002, 0.8328, 0.5703], ["N", 0.9995, 0.3318, 0.5695], ["Ga", 0.1671, 0.665, 0.5296], ["Ga", 0.3365, 0.0035, 0.5303], ["Ga", 0.1671, 0.1665, 0.5304], ["Ga", 0.3312, 0.4999, 0.5293], ["Ga", 0.5009, 0.8341, 0.5311], ["Ga", 0.5005, 0.3305, 0.5289], ["Ga", 0.6693, 0.6692, 0.5295], ["Ga", 0.8325, 0.9992, 0.5306], ["Ga", 0.6682, 0.1678, 0.5306], ["Ga", 0.8331, 0.4998, 0.5301], ["Ga", 0.9984, 0.8335, 0.5294], ["Ga", 0.999, 0.3321, 0.5296], ["N", 0.0, 0.5, 0.5163], ["N", 0.1667, 0.8333, 0.5163], ["N", 0.0, 0.0, 0.5163], ["N", 0.1667, 0.3333, 0.5163], ["N", 0.3333, 0.6667, 0.5163], ["N", 0.3333, 0.1667, 0.5163], ["N", 0.5, 0.5, 0.5163], ["N", 0.6667, 0.8333, 0.5163], ["N", 0.5, 0.0, 0.5163], ["N", 0.6667, 0.3333, 0.5163], ["N", 0.8333, 0.6667, 0.5163], ["N", 0.8333, 0.1667, 0.5163], ["Ga", 0.0, 0.5, 0.4756], ["Ga", 0.1667, 0.8333, 0.4756], ["Ga", 0.0, 0.0, 0.4756], ["Ga", 0.1667, 0.3333, 0.4756], ["Ga", 0.3333, 0.6667, 0.4756], ["Ga", 0.3333, 0.1667, 0.4756], ["Ga", 0.5, 0.5, 0.4756], ["Ga", 0.6667, 0.8333, 0.4756], ["Ga", 0.5, 0.0, 0.4756], ["Ga", 0.6667, 0.3333, 0.4756], ["Ga", 0.8333, 0.6667, 0.4756], ["Ga", 0.8333, 0.1667, 0.4756], ["N", 0.1667, 0.6667, 0.4622], ["N", 0.3333, 1.0, 0.4622], ["N", 0.1667, 0.1667, 0.4622], ["N", 0.3333, 0.5, 0.4622], ["N", 0.5, 0.8333, 0.4622], ["N", 0.5, 0.3333, 0.4622], ["N", 0.6667, 0.6667, 0.4622], ["N", 0.8333, 1.0, 0.4622], ["N", 0.6667, 0.1667, 0.4622], ["N", 0.8333, 0.5, 0.4622], ["N", 0.0, 0.8333, 0.4622], ["N", 1.0, 0.3333, 0.4622], ["Ga", 0.1667, 0.6667, 0.4215], ["Ga", 0.3333, 1.0, 0.4215], ["Ga", 0.1667, 0.1667, 0.4215], ["Ga", 0.3333, 0.5, 0.4215], ["Ga", 0.5, 0.8333, 0.4215], ["Ga", 0.5, 0.3333, 0.4215], ["Ga", 0.6667, 0.6667, 0.4215], ["Ga", 0.8333, 1.0, 0.4215], ["Ga", 0.6667, 0.1667, 0.4215], ["Ga", 0.8333, 0.5, 0.4215], ["Ga", 0.0, 0.8333, 0.4215], ["Ga", 1.0, 0.3333, 0.4215], ["N", 0.0, 0.5, 0.4082], ["N", 0.1667, 0.8333, 0.4082], ["N", 0.0, 0.0, 0.4082], ["N", 0.1667, 0.3333, 0.4082], ["N", 0.3333, 0.6667, 0.4082], ["N", 0.3333, 0.1667, 0.4082], ["N", 0.5, 0.5, 0.4082], ["N", 0.6667, 0.8333, 0.4082], ["N", 0.5, 0.0, 0.4082], ["N", 0.6667, 0.3333, 0.4082], ["N", 0.8333, 0.6667, 0.4082], ["N", 0.8333, 0.1667, 0.4082], ["Ga", 0.0, 0.5, 0.3675], ["Ga", 0.1667, 0.8333, 0.3675], ["Ga", 0.0, 0.0, 0.3675], ["Ga", 0.1667, 0.3333, 0.3675], ["Ga", 0.3333, 0.6667, 0.3675], ["Ga", 0.3333, 0.1667, 0.3675], ["Ga", 0.5, 0.5, 0.3675], ["Ga", 0.6667, 0.8333, 0.3675], ["Ga", 0.5, 0.0, 0.3675], ["Ga", 0.6667, 0.3333, 0.3675], ["Ga", 0.8333, 0.6667, 0.3675], ["Ga", 0.8333, 0.1667, 0.3675], ["N", 0.1667, 0.6667, 0.3542], ["N", 0.3333, 1.0, 0.3542], ["N", 0.1667, 0.1667, 0.3542], ["N", 0.3333, 0.5, 0.3542], ["N", 0.5, 0.8333, 0.3542], ["N", 0.5, 0.3333, 0.3542], ["N", 0.6667, 0.6667, 0.3542], ["N", 0.8333, 1.0, 0.3542], ["N", 0.6667, 0.1667, 0.3542], ["N", 0.8333, 0.5, 0.3542], ["N", 0.0, 0.8333, 0.3542], ["N", 1.0, 0.3333, 0.3542], ["H", 0.3333, 1.0, 0.333], ["H", 0.1667, 0.1667, 0.333], ["H", 0.3333, 0.5, 0.333], ["H", 0.5, 0.8333, 0.333], ["H", 0.6667, 0.6667, 0.333], ["H", 0.6667, 0.1667, 0.333], ["H", 0.8333, 0.5, 0.333], ["H", 0.0, 0.8333, 0.333], ["H", 1.0, 0.3333, 0.333], ["Ga", 0.9982, 0.4908, 0.9995], ["Ga", 0.1711, 0.8398, 0.005], ["Ga", 0.9954, 0.0128, 0.9982], ["Ga", 0.1914, 0.3433, 0.9963], ["Ga", 0.3334, 0.6822, 0.0003], ["Ga", 0.3305, 0.1515, 0.9971], ["Ga", 0.4785, 0.4882, 0.9976], ["Ga", 0.6603, 0.8146, 0.9949], ["Ga", 0.532, 0.0168, 0.0007], ["Ga", 0.6621, 0.3487, 0.9954], ["Ga", 0.8359, 0.6683, 0.0039], ["Ga", 0.8139, 0.1559, 0.9983], ["N", 0.1593, 0.6658, 0.0131], ["N", 0.3459, 0.9965, 0.0141], ["N", 0.1704, 0.1671, 0.0119], ["N", 0.3322, 0.5159, 0.0149], ["N", 0.5085, 0.8375, 0.0127], ["N", 0.491, 0.3285, 0.012], ["N", 0.6607, 0.6538, 0.0125], ["N", 0.8216, 0.9916, 0.0121], ["N", 0.6742, 0.1907, 0.0154], ["N", 0.8367, 0.5022, 0.0127], ["N", 0.0018, 0.8422, 0.012], ["N", 0.0024, 0.3225, 0.01], ["Ga", 0.1659, 0.665, 0.0544], ["Ga", 0.3372, 0.002, 0.0545], ["Ga", 0.168, 0.1677, 0.0527], ["Ga", 0.3331, 0.5015, 0.0543], ["Ga", 0.5019, 0.8338, 0.0533], ["Ga", 0.4994, 0.3326, 0.0526], ["Ga", 0.6636, 0.665, 0.0535], ["Ga", 0.8306, 0.9984, 0.0529], ["Ga", 0.6681, 0.1706, 0.0546], ["Ga", 0.8326, 0.4978, 0.0537], ["Ga", 0.9998, 0.8357, 0.0545], ["Ga", 0.0007, 0.3298, 0.0521], ["N", 0.0, 0.5, 0.0673], ["N", 0.1667, 0.8333, 0.0673], ["N", 0.0, 0.0, 0.0673], ["N", 0.1667, 0.3333, 0.0673], ["N", 0.3333, 0.6667, 0.0673], ["N", 0.3333, 0.1667, 0.0673], ["N", 0.5, 0.5, 0.0673], ["N", 0.6667, 0.8333, 0.0673], ["N", 0.5, 0.0, 0.0673], ["N", 0.6667, 0.3333, 0.0673], ["N", 0.8333, 0.6667, 0.0673], ["N", 0.8333, 0.1667, 0.0673], ["Ga", 0.0, 0.5, 0.108], ["Ga", 0.1667, 0.8333, 0.108], ["Ga", 0.0, 0.0, 0.108], ["Ga", 0.1667, 0.3333, 0.108], ["Ga", 0.3333, 0.6667, 0.108], ["Ga", 0.3333, 0.1667, 0.108], ["Ga", 0.5, 0.5, 0.108], ["Ga", 0.6667, 0.8333, 0.108], ["Ga", 0.5, 0.0, 0.108], ["Ga", 0.6667, 0.3333, 0.108], ["Ga", 0.8333, 0.6667, 0.108], ["Ga", 0.8333, 0.1667, 0.108], ["N", 0.1667, 0.6667, 0.1214], ["N", 0.3333, 1.0, 0.1214], ["N", 0.1667, 0.1667, 0.1214], ["N", 0.3333, 0.5, 0.1214], ["N", 0.5, 0.8333, 0.1214], ["N", 0.5, 0.3333, 0.1214], ["N", 0.6667, 0.6667, 0.1214], ["N", 0.8333, 1.0, 0.1214], ["N", 0.6667, 0.1667, 0.1214], ["N", 0.8333, 0.5, 0.1214], ["N", 0.0, 0.8333, 0.1214], ["N", 1.0, 0.3333, 0.1214], ["Ga", 0.1667, 0.6667, 0.1621], ["Ga", 0.3333, 1.0, 0.1621], ["Ga", 0.1667, 0.1667, 0.1621], ["Ga", 0.3333, 0.5, 0.1621], ["Ga", 0.5, 0.8333, 0.1621], ["Ga", 0.5, 0.3333, 0.1621], ["Ga", 0.6667, 0.6667, 0.1621], ["Ga", 0.8333, 1.0, 0.1621], ["Ga", 0.6667, 0.1667, 0.1621], ["Ga", 0.8333, 0.5, 0.1621], ["Ga", 0.0, 0.8333, 0.1621], ["Ga", 1.0, 0.3333, 0.1621], ["N", 0.0, 0.5, 0.1754], ["N", 0.1667, 0.8333, 0.1754], ["N", 0.0, 0.0, 0.1754], ["N", 0.1667, 0.3333, 0.1754], ["N", 0.3333, 0.6667, 0.1754], ["N", 0.3333, 0.1667, 0.1754], ["N", 0.5, 0.5, 0.1754], ["N", 0.6667, 0.8333, 0.1754], ["N", 0.5, 0.0, 0.1754], ["N", 0.6667, 0.3333, 0.1754], ["N", 0.8333, 0.6667, 0.1754], ["N", 0.8333, 0.1667, 0.1754], ["Ga", 0.0, 0.5, 0.2161], ["Ga", 0.1667, 0.8333, 0.2161], ["Ga", 0.0, 0.0, 0.2161], ["Ga", 0.1667, 0.3333, 0.2161], ["Ga", 0.3333, 0.6667, 0.2161], ["Ga", 0.3333, 0.1667, 0.2161], ["Ga", 0.5, 0.5, 0.2161], ["Ga", 0.6667, 0.8333, 0.2161], ["Ga", 0.5, 0.0, 0.2161], ["Ga", 0.6667, 0.3333, 0.2161], ["Ga", 0.8333, 0.6667, 0.2161], ["Ga", 0.8333, 0.1667, 0.2161], ["N", 0.1667, 0.6667, 0.2294], ["N", 0.3333, 1.0, 0.2294], ["N", 0.1667, 0.1667, 0.2294], ["N", 0.3333, 0.5, 0.2294], ["N", 0.5, 0.8333, 0.2294], ["N", 0.5, 0.3333, 0.2294], ["N", 0.6667, 0.6667, 0.2294], ["N", 0.8333, 1.0, 0.2294], ["N", 0.6667, 0.1667, 0.2294], ["N", 0.8333, 0.5, 0.2294], ["N", 0.0, 0.8333, 0.2294], ["N", 1.0, 0.3333, 0.2294], ["H", 0.3333, 1.0, 0.2506], ["H", 0.1667, 0.1667, 0.2506], ["H", 0.3333, 0.5, 0.2506], ["H", 0.5, 0.8333, 0.2506], ["H", 0.6667, 0.6667, 0.2506], ["H", 0.6667, 0.1667, 0.2506], ["H", 0.8333, 0.5, 0.2506], ["H", 0.0, 0.8333, 0.2506], ["H", 1.0, 0.3333, 0.2506], ["O", 0.4586, 0.6811, 0.8586], ["Y", 0.4229, 0.9499, 0.9422], ["Zr", 0.5642, 0.4451, 0.8767], ["N", 0.566, 0.622, 0.6888], ["Y", 0.4205, 0.2894, 0.9379], ["O", 0.0285, 0.0525, 0.8493], ["O", 0.5024, 0.4935, 0.9127], ["Y", 0.7712, 0.2825, 0.7207], ["O", 0.8491, 0.6709, 0.6232], ["O", 0.8494, 0.1493, 0.6221], ["O", 0.9657, 0.7353, 0.9466], ["O", 0.667, 0.3644, 0.6229], ["Y", 0.7077, 0.0523, 0.7674], ["O", 0.9216, 0.4904, 0.9061], ["Y", 0.9721, 0.4695, 0.8625], ["N", 0.8986, 0.5268, 0.7405], ["O", 0.4693, 0.0058, 0.8575], ["Y", 0.3883, 0.6999, 0.7664], ["Zr", 0.8355, 0.4431, 0.7876], ["O", 0.999, 0.4881, 0.6214], ["O", 0.4219, 0.5973, 0.8009], ["N", 0.6473, 0.7465, 0.9562], ["Y", 0.7295, 0.5924, 0.7247], ["Y", 0.3157, 0.0653, 0.8768], ["O", 0.7391, 0.7643, 0.82], ["N", 0.1894, 0.8392, 0.7181], ["Zr", 0.3888, 0.8525, 0.6459], ["Y", 0.6084, 0.8276, 0.7078], ["O", 0.1498, 0.3371, 0.6216], ["O", 0.3828, 0.695, 0.7194], ["O", 0.2188, 0.1584, 0.9061], ["Y", 0.101, 0.9627, 0.9348], ["Zr", 0.094, 0.8081, 0.6803], ["O", 0.9382, 0.5576, 0.8212], ["O", 0.9926, 0.4687, 0.9614], ["N", 0.1867, 0.7075, 0.7727], ["Y", 0.3539, 0.7766, 0.8806], ["O", 0.2201, 0.4672, 0.7417], ["O", 0.2538, 0.9909, 0.8304], ["N", 0.7355, 0.2879, 0.6763], ["O", 0.6477, 0.7769, 0.6251], ["Y", 0.8108, 0.3262, 0.9379], ["N", 0.248, 0.8859, 0.9083], ["O", 0.5208, 0.2532, 0.8934], ["O", 0.1905, 0.6442, 0.8483], ["N", 0.5096, 0.9265, 0.6802], ["O", 0.1483, 0.1559, 0.7411], ["Y", 0.1389, 0.0758, 0.8067], ["Y", 0.8413, 0.8464, 0.8624], ["N", 0.3571, 0.2362, 0.6254], ["Y", 0.7263, 0.0925, 0.6568], ["N", 0.4441, 0.3984, 0.8429], ["Y", 0.0393, 0.1686, 0.8898], ["Y", 0.061, 0.2804, 0.7636], ["Zr", 0.1575, 0.4986, 0.6466], ["N", 0.662, 0.3998, 0.9561], ["O", 0.546, 0.9667, 0.8004], ["Y", 0.4829, 0.5697, 0.6457], ["Y", 0.9643, 0.0185, 0.7156], ["O", 0.9729, 0.0269, 0.9605], ["Y", 0.288, 0.4811, 0.8386], ["Y", 0.8502, 0.4992, 0.6507], ["N", 0.2703, 0.4274, 0.6737], ["Y", 0.8486, 0.8378, 0.6497], ["N", 0.0223, 0.8487, 0.7878], ["Y", 0.142, 0.5943, 0.719], ["Y", 0.1648, 0.1783, 0.6472], ["O", 0.8826, 0.165, 0.73], ["Y", 0.514, 0.4398, 0.7968], ["Y", 0.5744, 0.8126, 0.8257], ["O", 0.0549, 0.9816, 0.6783], ["O", 0.9092, 0.943, 0.9042], ["Zr", 0.8087, 0.8101, 0.7799], ["N", 0.524, 0.0259, 0.6254], ["O", 0.875, 0.6823, 0.6796], ["O", 0.8491, 0.1744, 0.9107], ["O", 0.75, 0.6277, 0.8825], ["N", 0.3392, 0.4086, 0.9657], ["N", 0.3356, 0.6525, 0.6271], ["Y", 0.4821, 0.1136, 0.8142], ["O", 0.7146, 0.5916, 0.7724], ["O", 0.0759, 0.3391, 0.8598], ["Y", 0.7634, 0.9696, 0.937], ["O", 0.5513, 0.9175, 0.9104], ["O", 0.4798, 0.4204, 0.7352], ["O", 0.8965, 0.0321, 0.7885], ["O", 0.799, 0.2656, 0.8498], ["O", 0.8875, 0.8101, 0.7353], ["Y", 0.1393, 0.7555, 0.8156], ["Y", 0.747, 0.6232, 0.9331], ["N", 0.6649, 0.0743, 0.9657], ["N", 0.1018, 0.6144, 0.674], ["Zr", 0.4146, 0.9869, 0.7092], ["O", 0.2569, 0.9188, 0.6543], ["O", 0.0113, 0.9959, 0.6223], ["N", 0.6443, 0.8282, 0.7558], ["O", 0.3982, 0.1476, 0.6952], ["O", 0.638, 0.3342, 0.8016], ["O", 0.363, 0.1982, 0.7864], ["O", 0.3262, 0.7344, 0.9624], ["Y", 0.4135, 0.6047, 0.9382], ["O", 0.2573, 0.6056, 0.9101], ["Y", 0.5037, 0.1983, 0.6504], ["Y", 0.1018, 0.6437, 0.9315], ["Y", 0.362, 0.1994, 0.7409], ["N", 0.3137, 0.0774, 0.96], ["O", 0.7454, 0.9804, 0.8531], ["Zr", 0.0499, 0.7573, 0.7535], ["Zr", 0.3762, 0.4984, 0.7102], ["Y", 0.6718, 0.0974, 0.8781], ["N", 0.8723, 0.2836, 0.7848], ["Y", 0.9204, 0.1835, 0.8262], ["N", 0.5598, 0.1002, 0.7386], ["O", 0.1431, 0.2875, 0.8057], ["O", 0.7958, 0.962, 0.6818]]}, "definitions": "The barrier for holes is the channel's valence edge less the insulator's, and that for electrons is the insulator's conduction edge less the channel's. By our own rule, the glass's valence edge passes over one filled level for every 20 anions, which in oxides usually puts it 0.2 to 0.7 eV under the highest, and with nitrogen can put it further. Its conduction edge passes over up to as many empty levels that are spread over fewer than ten atoms.", "run_times": ["r²SCAN and HSE06 on the channel's crystal (4 atoms): 11 s on 16 vCPUs (Intel Xeon).", "melt, quench and vibrations of the glass with PET-MAD, 6 runs (98 atoms): 1,436 to 1,898 s each on 4 vCPUs (AMD EPYC).", "r²SCAN relaxation of the glass in the DFT code, 6 runs (98 atoms): 156 to 462 s each on 16 vCPUs (AMD EPYC, Intel Xeon).", "levels of the glass in the DFT code, once with HSE06 and twice with dielectric-dependent PBE0, 6 runs (98 atoms): 207 to 1,014 s each on 16 vCPUs (AMD EPYC).", "melt and quench of the insulator on the channel with PET-MAD, 10 runs (283 atoms): 673 to 2,018 s each on 16 vCPUs (AMD EPYC, Intel Xeon).", "r²SCAN relaxation of the stack in the DFT code, 10 runs (373 atoms): 338 to 889 s each on 16 vCPUs (AMD EPYC, Intel Xeon)."]}